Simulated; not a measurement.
{"formula": "C12H24MnN10O8", "space_group": "P-1", "property": "effective masses", "method": {"name": "r²SCAN+rVV10 without spin–orbit coupling or phonons, as the bare bands' conductivity masses, averaged over each edge's carriers at 300 K", "program": "The DFT code and BoltzTraP2 26.3.1"}, "notes": ["A carrier's mass is the harmonic mean over directions.", "The distance to the next band is the least at one k-point, among the states within 0.1 eV of the edge.", "A density-of-states mass is that of one band with both spins which would hold as many carriers.", "The moments are held in their order, which a real crystal may have lost at 300 K. Another order, even of nearly the same energy, can halve or double a heavy mass.", "Values are capped at 50 mₑ. A heavier mass is only rough, and the interpolation's noise can make it far too light.", "Coordinates of k are in the reciprocal axes of the conventional cell.", "The remaining notes are on the crystal's structure and ground state.", "Without a U, the gap in r²SCAN+rVV10 of a compound with moments on an open d shell can be several times too narrow.", "r²SCAN+rVV10 can choose the wrong magnetic order, or give one to a crystal that really has none."], "caution": "Some of these results are doubtful; see the notes after them.", "values": {"electron_mass_mₑ": 6.9, "electron_masses_by_direction_mₑ": {"at 18° from a": 4.2, "at 12° from the normal to the ab plane": 9.1, "at 18° from the normal to the ac plane": 12}, "electron_density_of_states_mass_mₑ": 4.4, "effective_density_of_conduction_states_at_300_K_per_cm3": 2.3e+20, "conduction_bottom_at": "zone-boundary point k = (0.5, 0, 0)", "distance_to_the_next_conduction_band_of_its_spin_eV": 0.22, "distance_to_the_conduction_bottom_of_the_other_spin_eV": 0.05, "hole_mass_mₑ": "over 50", "hole_masses_by_direction_mₑ": {"at 11° from [10−1]": "over 50", "at 16° from [110]": "over 50", "at 16° from [1−11]": "over 50"}, "hole_density_of_states_mass_mₑ": 15, "effective_density_of_valence_states_at_300_K_per_cm3": 1.5e+21, "valence_top_at": "zone-boundary point k = (0, 0.5, −0.5)", "distance_to_the_next_valence_band_of_its_spin_eV": 0.28, "distance_to_the_valence_top_of_the_other_spin_eV": 1.54}, "structure": {"cell": {"a": 7.922, "b": 8.59, "c": 8.565, "alpha": 83.45, "beta": 65.72, "gamma": 71.03}, "sites": [["Mn", "1a", 0, 0, 0], ["C", "2i", 0.0001, 0.1587, 0.3042], ["C", "2i", 0.0415, 0.7785, 0.537], ["C", "2i", 0.0946, 0.2923, 0.4786], ["C", "2i", 0.2109, 0.7896, 0.4004], ["C", "2i", 0.2756, 0.9198, 0.5936], ["C", "2i", 0.3296, 0.8603, 0.4305], ["O", "2i", 0.0919, 0.7443, 0.0487], ["O", "2i", 0.2991, 1.0017, 0.9381], ["O", "2i", 0.3503, 0.5101, 0.8028], ["O", "2i", 0.4153, 0.2464, 0.0001], ["N", "2i", 0.0892, 0.3377, 0.6252], ["N", "2i", 0.1115, 0.912, 0.7247], ["N", "2i", 0.2408, 0.3936, 0.5799], ["N", "2i", 0.2466, 0.3194, 0.3452], ["N", "2i", 0.3341, 0.3829, 0.4129], ["H", "2i", 0.0356, 0.6973, 0.1629], ["H", "2i", 0.1304, 0.1646, 0.1957], ["H", "2i", 0.18, 0.6568, 0.9615], ["H", "2i", 0.249, 0.7437, 0.2737], ["H", "2i", 0.3054, 0.4731, 0.7254], ["H", "2i", 0.3348, 0.0959, 0.9561], ["H", "2i", 0.3642, 0.975, 0.6233], ["H", "2i", 0.3477, 0.286, 0.1215], ["H", "2i", 0.3839, 0.9041, 0.9703], ["H", "2i", 0.4005, 0.3442, 0.9282], ["H", "2i", 0.463, 0.8698, 0.328], ["H", "2i", 0.4606, 0.5491, 0.7256]], "relaxed_in": "r²SCAN+rVV10", "starting_structure": "a measured one from the Crystallography Open Database"}, "ground_state": {"method": "r²SCAN+rVV10", "program": "dft", "energy_above_hull_meV_per_atom": 184, "magnetic_order": "ferromagnetic", "kind_of_order_is_decided_in_this_method": false}, "notes_on_the_results": {"notes": ["Holes, whose edge lies at the zone-boundary point k = (0, 0.5, −0.5): 190 mₑ at 11° from [10−1], 520 at 16° from [110] and 1600 at 16° from [1−11], with a harmonic mean of 390. Their density-of-states mass, that of one band with both spins which would hold as many carriers as all their valleys do, is 15.1 mₑ. At the edge's own wavevector, the next band of its spin lies 0.33 eV lower. Among the states within 0.1 eV of the edge, that vertical distance falls to about 0.28 eV. The other spin's edge lies about 1.54 eV lower.", "The gap of these bands, 1.79 eV, is well under HSE06's, 3.54, so their edges may be other states than the real ones, or have other shapes.", "The remaining notes are on the crystal's structure and ground state.", "Its volume ends 6% smaller than in the measured structure from which it began. The calculation leaves out thermal and zero-point expansion.", "The magnetic order is undecided, since the lowest states are too close to rank with confidence. The spins lie 7.9 Å or more apart and hardly couple, so they would be paramagnetic at all but the lowest temperatures."], "on_the_method": {"known_error": "We have no test on magnets or on crystals of molecules or on bands as narrow as its electrons' and holes', whose masses depend strongly on the functional, and whose real carriers often hop as small polarons."}}, "run_times": {"this_property": ["r²SCAN+rVV10 single point with band energies, 5 runs (55 atoms, 80 k-points, spin-polarised): from 32 s (bands at 61 k-points) to 4.9 min (bands at 320 k-points) on 16 vCPUs, summing to 10 min.", "BoltzTraP2, band interpolation and Boltzmann transport (55 atoms, 8 bands, 315 irreducible k-points): 3 s on 4 vCPUs (Intel Xeon).", "Together these used 2.8 vCPU-hours."]}}